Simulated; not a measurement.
{"formula": "SrHfSi3O9", "space_group": "P-6c2", "property": "point defect", "of": {"defect": "Fe on Hf's site"}, "method": {"name": "r²SCAN supercell at one k-point, searched from several starting structures in PBEsol, corrected for its size, and set against HSE06's band edges", "program": "VASP 6.6.1, with our DFT code for the band edges and the permittivity, and pydefect 0.10.1 for the correction", "known_error": "Twenty-nine levels of Ti to Cu, nearly all in tetrahedral semiconductors, were 0.2 eV from measured ones on average, but both in gaps of over 3.5 eV were 0.8 too high; formation energies were 0.5 eV off for Schottky and Frenkel pairs, nearly all in halides, and a like calculation of neutral oxygen vacancies was 0.8 eV off."}, "notes": ["Only the nearest neighbours are listed, so longer bonds may be left out.", "The remaining notes are on the crystal's structure and ground state.", "The gap in r²SCAN is typically 20 to 30% too narrow, by our tests."], "caution": "Some of these results are doubtful; see the notes after them.", "structure": {"cell": {"a": 6.622, "c": 10.036}, "sites": [["Sr", "2a", 0, 0, 0], ["Hf", "2c", "1/3", "2/3", 0], ["Si", "6k", 0.4333, 0.052, 0.25], ["O", "6k", 0.419, 0.2912, 0.25], ["O", "12l", 0.0877, 0.394, 0.1157]], "relaxed_in": "r²SCAN", "starting_structure": "a guess, made by putting other elements into another crystal's structure, and relaxing or resizing it with learned potentials"}, "values": {"stable_charges": null, "transition_levels": null}, "ground_state": {"method": "r²SCAN", "program": "our DFT code", "energy_above_hull_meV_per_atom": 2, "magnetic_order": "none"}, "notes_on_the_results": {"notes": ["Charges from +2 to −4 were calculated, in a supercell of 84 atoms whose images lie 10.0 Å apart. There, at one mean-value k-point, away from Γ, VASP relaxed 33 defect structures with PBEsol, and then, with r²SCAN, the best at each charge that the defect held. A relaxation stops, often at its first step in the second functional, once it is predicted to gain under 4 meV more in the first or 8 meV in the second, and that gain is counted. One that runs out of steps may have up to 50 meV left. The size correction (after Kumagai and Oba) uses a static permittivity of 8.3.", "The band edges are HSE06's, by our DFT code, 6.5 eV apart. Aligned by the mean electrostatic potential, HSE06's valence-band top lies 0.81 eV below r²SCAN's, and its conduction-band bottom 0.33 eV above r²SCAN's, whose gap is 5.40 eV with the supercell's settings. These values leave out spin–orbit coupling, which hardly changes the ground state's gap. Unless it is said below, a deep level stays put while those edges move, so its depth changes by that edge's shift.", "The defect's levels aren't settled, since at a charge of 0 a run didn't finish or didn't settle.", "The study goes on without counting those runs of the defect, so none of the numbers below is settled. That leaves no calculated state at a charge of 0, though one there may be stable. It may lie far lower, so any formation energy below may be far too high, and any charge beyond those that were calculated is a guess. As the Fermi level rises through the gap, the defect's charge goes from +1 to −1, then −2. (+1/−1) isn't settled: at a charge of 0, a state that holds its hole may be missing. Whatever that state's energy, the charges +1 and −1 cross 1.60 eV above the valence-band top and 4.95 eV below the conduction-band bottom, so the acceptor level is at least that deep. The charge of +1 may not be stable at all, since the state at a charge of 0 may lie lower. (−1/−2) lies 5.29 eV above the valence-band top and 1.26 eV below the conduction-band bottom.", "At a charge of −2, with four unpaired electrons and 95% of the atoms' spin on one Fe, it has 6 O at 2.11 to 2.18 Å, where Hf had 6 O at 2.08 Å. At a charge of −1, with five unpaired electrons and 87% of the atoms' spin on one Fe, it has 6 O at 2.03 Å, where Hf had 6 O at 2.08 Å. At a charge of +1, with three unpaired electrons and 88% of the atoms' spin on one Fe, it has 6 O at 1.88 Å, where Hf had 6 O at 2.08 Å.", "Formation energy, not settled: 0.78 eV with the Fermi level in mid-gap (0.86 eV at the valence-band top and −3.75 eV at the conduction-band bottom), under the conditions of growth that favour the defect most, with chemical potentials, counted from the elements at 0 K, of −2.57 eV for Fe and −9.46 eV for Hf, in equilibrium with O₂ gas at 1000 K and 1 bar, solid SiO₂ from the Materials Project, solid SrHfSi₂O₇ from OQMD, solid Fe₂O₃ from the Materials Project and solid SrSiO₃ from the Materials Project. Where the energy is below zero, the defect would form until it had moved the Fermi level. These energies put the crystal 2 meV per atom above its competing phases of other formulas, which is within the functional's error, so it is taken as level with them, which narrows the chemical potentials' range or fixes them.", "At a charge of −2 the defect can capture a hole from the valence-band top, which frees 5.29 eV. Its luminescence isn't settled, since its levels aren't, so these numbers are only for information. The atoms then move, by 2.3 amu^½ Å in mass-weighted distance, and give 1.22 eV to phonons, so the emission peaks at 4.07 eV. Of that relaxation, 0.49 eV is the correction for the cell's size, mostly for the ions' polarisation beyond it. The motion and its forces are only those within the cell. By the forces that set off that motion, the phonons' mean energy is 78 meV, and so the Huang–Rhys factor is 16. That makes the band 0.73 eV wide at half its height in the cold, and 0.76 eV at 300 K. The two states' parabolas cross 3.4 eV up, which is the classical barrier to capture without light. Any error in HSE06's gap passes into these energies.", "At a charge of −3 at least one starting structure didn't settle, or rearranged the whole cell, and is left out. Where Fe has a partly filled d or f shell, its levels are less sure, since r²SCAN misplaces such a shell.", "These further numbers aren't settled. A state at a charge of 0 isn't counted, since the run of another spin didn't settle. If it is counted, then by r²SCAN's own states, at +2, +1, 0, −1, −2 and −3, the metastable (0/−1) lies 1.58 eV above the valence-band top, and the uncounted state at a charge of 0 misses being stable by 0.01 eV."]}, "run_times": {"this_property": ["Our DFT code, r²SCAN single point (28 atoms, 48 k-points): 16 s on 4 vCPUs (Intel Xeon).", "Our DFT code, HSE06 single point with band energies (28 atoms, 18 k-points, bands at 1 k-point): 89 s on 16 vCPUs (Intel Xeon).", "Our DFT code, r²SCAN single point with band energies (28 atoms, 75 k-points, bands at 4 k-points): 23 s on 4 vCPUs (Intel Xeon).", "Our DFT code, r²SCAN DFPT Γ-point phonons, permittivity and Born charges with their ground state (28 atoms, 48 k-points, further k-points of its own for the field's response): 80 s on 16 vCPUs (AMD EPYC).", "pydefect, finite-size charge corrections, 35 runs: 1 to 4 s each on 4 vCPUs, summing to 86 s.", "Its runs, timed or not, include those on the perfect crystal, and any on an element, but not those behind its hull of competing phases."]}}